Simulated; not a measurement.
{"series": "Core levels after a step on hydroxylated monoclinic HfO₂(-111), with 2.3 terminal OH, 2.3 bridging OH and 2.3 H₂O per nm²: a precursor of Al binds at O–H and loses Me as CH₄", "what_changes": "the rest of the precursor", "about": "These values are gathered from the members' own records, and the series may have further members that aren't given here. A pair of members is compared in the methods that have both. The methods disagree on it if two put it in opposite orders, each by more than any stated margin, and it's otherwise too close to tell if one is within that margin. Signs are counted likewise. A percentage is null where the mean size is within the margin. Agreement between methods doesn't show that they're right.", "quantities": [{"quantity": "Al 2p3/2 binding energy from the clean face's vacuum level, in eV", "methods_and_checks": ["Plane-wave PAW DFT in VASP 6.6.1, as the difference of total energies with and without a core hole, corrected on a surface for the hole's periodic images. Each functional takes the same structure, which r²SCAN+rVV10 in our DFT code relaxed, mostly from a learned potential's proposal. Each element's binding energies are tied to one measured line, so the functionals' agreement on their size shows little, and it's their changes between members that test them. The runs have a frozen core, and on our test molecules r²SCAN's 2p shifts of Al, Si, P and S were on average 6 to 7% larger than all-electron PySCF's, by up to 0.6 eV, and some metals' were off by as large a share or more. A small shift whose initial- and final-state parts nearly cancel can be off by a larger one. A member with unlike atoms of an element gives the sort that its note names. Unless the quantity names an element, that atom can be of another element from one member to the next, as the one that binds comes first. Outside metals each face has its own zero, its vacuum level, so a change of binding energy between faces includes that of their potentials, and spectra wouldn't show it as it stands. Members can differ in their site and coverage, and their own records have the known errors."], "members": [{"member": "AlMe₂(OiPr) monomer", "note": "2p3/2 of Al in C4H10AlO, bonded to O and C, and to 2 O of the surface; its own record has a doubt; its sort is unchecked against measurements", "r²SCAN": 78.83, "HSE06": 78.81, "PBEsol": 78.66}, {"member": "AlMe₃ monomer", "note": "2p3/2 of Al in C2H6Al, bonded to 2 C, and to 2 O of the surface; its own record has a doubt; its sort is unchecked against measurements", "r²SCAN": 77.84, "HSE06": 77.79, "PBEsol": 77.71}], "agreement": {"margin": 0.1, "all methods": {"on_each_member's_sign": {"agree": 2, "disagree": 0}, "on_each_pair's_order": {"agree": 1, "disagree": 0}}, "HSE06 against r²SCAN": {"on_each_member's_sign": {"agree": 2, "disagree": 0}, "on_each_pair's_order": {"agree": 1, "disagree": 0}, "mean_difference": -0.035, "mean_absolute_difference_as_percent_of_the_mean_size": 0.0, "mean_absolute_difference_in_changes_between_members_as_percent_of_their_mean_size": 3.0}, "PBEsol against r²SCAN": {"on_each_member's_sign": {"agree": 2, "disagree": 0}, "on_each_pair's_order": {"agree": 1, "disagree": 0}, "mean_difference": -0.15, "mean_absolute_difference_as_percent_of_the_mean_size": 0.2, "mean_absolute_difference_in_changes_between_members_as_percent_of_their_mean_size": 4.0}}}, {"quantity": "C 1s binding energy from the clean face's vacuum level, in eV", "methods_and_checks": ["Plane-wave PAW DFT in VASP 6.6.1, as the difference of total energies with and without a core hole, corrected on a surface for the hole's periodic images. Each functional takes the same structure, which r²SCAN+rVV10 in our DFT code relaxed, mostly from a learned potential's proposal. Each element's binding energies are tied to one measured line, so the functionals' agreement on their size shows little, and it's their changes between members that test them. The runs have a frozen core, and on our test molecules r²SCAN's 2p shifts of Al, Si, P and S were on average 6 to 7% larger than all-electron PySCF's, by up to 0.6 eV, and some metals' were off by as large a share or more. A small shift whose initial- and final-state parts nearly cancel can be off by a larger one. A member with unlike atoms of an element gives the sort that its note names. Unless the quantity names an element, that atom can be of another element from one member to the next, as the one that binds comes first. Outside metals each face has its own zero, its vacuum level, so a change of binding energy between faces includes that of their potentials, and spectra wouldn't show it as it stands. Members can differ in their site and coverage, and their own records have the known errors."], "members": [{"member": "AlMe₂(OiPr) monomer", "note": "1s of C in C4H10AlO, bonded to H, O and 2 C; its own record has a doubt; its sort is unchecked against measurements", "r²SCAN": 291.43, "HSE06": 291.5, "PBEsol": 291.4}, {"member": "AlMe₃ monomer", "note": "1s of C in C2H6Al, bonded to 3 H and Al; the mean of 1 at 288.04 and 1 at 288.19 in r²SCAN; its own record has a doubt; its sort is unchecked against measurements", "r²SCAN": 288.12, "HSE06": 288.17, "PBEsol": 288.18}], "agreement": {"margin": 0.1, "all methods": {"on_each_member's_sign": {"agree": 2, "disagree": 0}, "on_each_pair's_order": {"agree": 1, "disagree": 0}}, "HSE06 against r²SCAN": {"on_each_member's_sign": {"agree": 2, "disagree": 0}, "on_each_pair's_order": {"agree": 1, "disagree": 0}, "mean_difference": 0.06, "mean_absolute_difference_as_percent_of_the_mean_size": 0.0, "mean_absolute_difference_in_changes_between_members_as_percent_of_their_mean_size": 0.6}, "PBEsol against r²SCAN": {"on_each_member's_sign": {"agree": 2, "disagree": 0}, "on_each_pair's_order": {"agree": 1, "disagree": 0}, "mean_difference": 0.015, "mean_absolute_difference_as_percent_of_the_mean_size": 0.0, "mean_absolute_difference_in_changes_between_members_as_percent_of_their_mean_size": 2.7}}}, {"quantity": "shift from the substrate's own line, of a surface atom that the species has changed, in eV", "methods_and_checks": ["Plane-wave PAW DFT in VASP 6.6.1, as the difference of total energies with and without a core hole, corrected on a surface for the hole's periodic images. Each functional takes the same structure, which r²SCAN+rVV10 in our DFT code relaxed, mostly from a learned potential's proposal. Each element's binding energies are tied to one measured line, so the functionals' agreement on their size shows little, and it's their changes between members that test them. The runs have a frozen core, and on our test molecules r²SCAN's 2p shifts of Al, Si, P and S were on average 6 to 7% larger than all-electron PySCF's, by up to 0.6 eV, and some metals' were off by as large a share or more. A small shift whose initial- and final-state parts nearly cancel can be off by a larger one. A member with unlike atoms of an element gives the sort that its note names. Unless the quantity names an element, that atom can be of another element from one member to the next, as the one that binds comes first. Outside metals each face has its own zero, its vacuum level, so a change of binding energy between faces includes that of their potentials, and spectra wouldn't show it as it stands. Members can differ in their site and coverage, and their own records have the known errors."], "members": [{"member": "AlMe₂(OiPr) monomer", "note": "1s of surface O bonded to H and Hf, and to Al of the species; the mean of 1 at 2.33 and 1 at 2.59 in r²SCAN; its own record has a doubt; its sort is unchecked against measurements", "r²SCAN": 2.46, "HSE06": 2.45, "PBEsol": 2.26}, {"member": "AlMe₃ monomer", "note": "1s of surface O bonded to H and Hf, and to Al of the species; the mean of 1 at 1.97 and 1 at 2.23 in r²SCAN; its own record has a doubt; its sort is unchecked against measurements", "r²SCAN": 2.1, "HSE06": 2.08, "PBEsol": 1.91}], "agreement": {"margin": 0.1, "all methods": {"on_each_member's_sign": {"agree": 2, "disagree": 0}, "on_each_pair's_order": {"agree": 1, "disagree": 0}}, "HSE06 against r²SCAN": {"on_each_member's_sign": {"agree": 2, "disagree": 0}, "on_each_pair's_order": {"agree": 1, "disagree": 0}, "mean_difference": -0.015, "mean_absolute_difference_as_percent_of_the_mean_size": 0.7, "mean_absolute_difference_in_changes_between_members_as_percent_of_their_mean_size": 2.8}, "PBEsol against r²SCAN": {"on_each_member's_sign": {"agree": 2, "disagree": 0}, "on_each_pair's_order": {"agree": 1, "disagree": 0}, "mean_difference": -0.195, "mean_absolute_difference_as_percent_of_the_mean_size": 8.6, "mean_absolute_difference_in_changes_between_members_as_percent_of_their_mean_size": 2.8}}}]}